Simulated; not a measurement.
{"formula": "Mg6Bi3Sb", "space_group": "Cmc2_1", "property": "band gap", "method": {"name": "HSE06, without phonons or spin–orbit coupling, but for the values that name the coupling", "program": "dft", "known_error": "In our tests on 56 compounds of Tl, Pb or Bi, HSE06 without spin–orbit coupling missed the measured gap by 0.5 eV on average, and was usually too wide."}, "notes": ["The change that spin–orbit coupling makes to the gap is from HSE06 made self-consistent with it.", "The gap with the coupling is the one to compare with measurement.", "In our tests on 16 gaps under 4 eV, HSE06 with the coupling was 0.2 eV narrower than measured on average, and it can be 1 eV narrower in an ionic crystal.", "The remaining notes are on the crystal's structure and ground state.", "The ground state's two gaps alone don't show whether spin–orbit coupling has inverted the bands."], "caution": "Some of these results are doubtful; see the notes after them.", "values": {"band_gap_eV": 0.81, "gap_type": "direct", "valence_top_at": "Γ", "conduction_bottom_at": "Γ", "least_direct_gap_eV": 0.81, "band_gap_with_spin_orbit_eV": 0.33, "least_direct_gap_with_spin_orbit_eV": 0.33}, "structure": {"cell": {"a": 11.742, "b": 13.992, "c": 7.144}, "sites": [["Mg", "4a", 0, 0.0237, 0], ["Mg", "4a", 0, 0.2081, 0.3248], ["Mg", "8b", 0.155, 0.4853, 0.4095], ["Mg", "8b", 0.1601, 0.2548, 0.8982], ["Bi", "4a", 0, 0.3911, 0.137], ["Bi", "8b", 0.2072, 0.1126, 0.1841], ["Sb", "4a", 0, 0.1534, 0.6925]], "relaxed_in": "r²SCAN+rVV10", "starting_structure": "a calculated one from the Alexandria database"}, "ground_state": {"method": "r²SCAN+rVV10", "program": "dft", "energy_above_hull_meV_per_atom": 51, "band_gap_eV": 0.79, "band_gap_with_spin_orbit_eV": 0.39, "magnetic_order": "none"}, "notes_on_the_results": {"notes": ["In so narrow a gap the coupling may have inverted the bands, which this calculation doesn't check."]}, "run_times": {"this_property": ["HSE06 single point with band energies, 2 runs (20 atoms): 37 s (3×3×3 k-mesh, bands at 6 k-points) and 66 s (36 k-points, bands at 5 k-points) on 32 vCPUs.", "HSE06 single point with band energies (20 atoms, 8 k-points, bands at 4 k-points): 35 s on 16 vCPUs (AMD EPYC).", "HSE06+SOC single point with band energies (20 atoms, 3×3×3 k-mesh, bands at 1 k-point): 2.5 min on 32 vCPUs (AMD EPYC).", "Together these used 2.4 vCPU-hours."]}}